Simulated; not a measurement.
{"formula": "CaMn2P2", "space_group": "I4/mmm", "property": "electronic permittivity and Born charges", "method": {"name": "HSE06 perturbation theory, with the ions held, on the structure from r²SCAN, in its magnetic order", "program": "dft", "known_error": "In our tests of HSE06 on 15 magnetic insulators, beside four in which it gave no value or didn't finish, the electronic permittivity was typically 6% from the measured one, and no crystal's mean error was much over 10%, except in two compounds of Eu, whose values were 20 and 51% too high."}, "notes": ["The indices and the reflectance, at normal incidence, hold well below the gap and above the vibrations, and the polarisability is by Clausius and Mossotti's relation. A single permittivity is a mean over directions, and the single index and the reflectance follow from the mean electronic permittivity. The principal indices are listed lowest first, and the birefringence is their spread.", "Tensors have x along a and y in the plane of a and b, and a Born tensor is that of the atom at its site's listed position, with a row for each direction of the field.", "The structure's stability wasn't tested in HSE06.", "The remaining notes are on the crystal's structure and ground state.", "r²SCAN can choose the wrong magnetic order, or give one to a crystal that really has none."], "caution": "Some of these results are doubtful; see the notes after them.", "structure": {"cell": {"a": 3.898, "c": 12.03}, "sites": [["Ca", "2a", 0, 0, 0], ["Mn", "4d", 0, 0.5, 0.25], ["P", "4e", 0, 0, 0.3664]], "relaxed_in": "r²SCAN", "starting_structure": "a calculated one from the Open Quantum Materials Database"}, "values": {"electronic_permittivity": 11.5, "refractive_index": 3.4, "principal_refractive_indices": [3.366, 3.366, 3.459], "birefringence": 0.093, "reflectance_below_the_gap": 0.297, "electronic_polarisability_Å3_per_formula_unit": 17.0, "electronic_permittivity_tensor": [[11.3, 0, 0], [0, 11.3, 0], [0, 0, 12.0]], "born_charges_e": [{"site": "Ca", "mean": 3.14, "tensor": [[2.92, 0, 0], [0, 2.92, 0], [0, 0, 3.58]]}, {"site": "Mn", "mean": 0.97, "tensor": [[1.34, 0, 0], [0, 1.34, 0], [0, 0, 0.22]]}, {"site": "P", "mean": -2.54, "tensor": [[-2.8, 0, 0], [0, -2.8, 0], [0, 0, -2.02]]}]}, "ground_state": {"method": "r²SCAN", "program": "dft", "energy_above_hull_meV_per_atom": 68, "magnetic_order": "antiferromagnetic"}, "notes_on_the_results": {"notes": ["Those differ slightly, which adds to the error of any difference between the runs, and can by itself fail a check.", "The field's first k-mesh was too coarse, so HSE06's response is from a finer one.", "Where the gap without exact exchange is narrow or closed, as it is here, HSE06's electronic permittivity can be far off.", "The remaining notes are on the crystal's structure and ground state.", "The crystal lies 68 meV per atom above another structure of this formula, one from the Materials Project in space group P-3m1.", "Calculated moments can open a gap as narrow as this crystal's in one that is really a metal, as r²SCAN's do in TaSe₂, though a real gap may also be wider."]}, "run_times": {"this_property": ["HSE06 single point (5 atoms, 100 k-points, spin-polarised): 16 s on 16 vCPUs (AMD EPYC).", "HSE06 DFPT permittivity and Born charges with their ground state (5 atoms, 100 k-points, spin-polarised): 9.9 min on 16 vCPUs (AMD EPYC).", "PBEsol+U single point, 4 runs (5 atoms, spin-polarised): from 5 s (75 k-points, light settings) to 10 s (400 k-points) on 4 vCPUs, summing to 27 s.", "PBEsol+U search for the lowest filling of the orbitals (5 atoms, 32 k-points, spin-polarised, light settings): 3 s on 4 vCPUs (AMD EPYC).", "PBEsol+U single point with band energies, 3 runs (5 atoms, 400 k-points, spin-polarised): from 7 s (bands at 11 k-points) to 13 s (bands at 21 k-points) on 4 vCPUs, summing to 33 s.", "HSE06 DFPT permittivity and Born charges with their ground state (5 atoms, 486 k-points, further k-points of its own for the field's response, spin-polarised): 5.2 min on 32 vCPUs (AMD EPYC).", "Together these used 5.5 vCPU-hours."]}}